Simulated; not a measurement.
{"formula": "Pd2PtCu", "space_group": "Cmcm", "property": "orbital make-up of the electronic states", "method": {"name": "r²SCAN, with Löwdin's projections of the states", "program": "our DFT code", "known_error": "In our tests on 61 crystals, our DFT code and VASP agreed within 0.05 eV on a centre and 1 point on a share nine times in ten, but another choice of orbitals often changes a share by 10 to 60% of itself, and typically moves a centre by 0.1 eV, or by 0.3 for an early metal's d and 0.7 for a metal's p."}, "notes": ["Our DFT code projects the states on free atoms' orbitals, made orthogonal by Löwdin's method, and our own script averages over energy, so counts and shares are approximate.", "A shell's centre is the mean energy of the middle 80% of its filled states, over all its element's atoms, and its marks are the means around their 10% and 90% points. Its count includes its share of the bonds, so a formally empty shell has one too.", "Energies are from the Fermi level, and states are counted down to −12 eV. A shell may have gaps between its marks, so its centre is a mean and needn't be a level. Weight in a distant band can pull a mark far out, and the centre too.", "Densities of states are of both spins, and are converged to about 5%, except beside narrow peaks and in dips. Those at the Fermi level are averaged over about 0.1 eV, so beside a steep edge they take in its tail.", "The rest of the states lies in shells that aren't named, such as most elements' outer s, or in no orbital, as between the atoms. Most metals' empty p shells aren't projected on, so their neighbours' counts and shares take in part of that weight.", "These states are calculated without spin–orbit coupling, which would split Pt 5d."], "caution": "The crystal's structure or ground state is in some doubt; see the notes after the results.", "values": {"filled_shells": {"Pd 4d": {"electrons_per_atom": 9.3, "centre_eV": -2.71, "lower_mark_eV": -5.0, "upper_mark_eV": -0.6}, "Pt 5d": {"electrons_per_atom": 9.0, "centre_eV": -3.08, "lower_mark_eV": -5.3, "upper_mark_eV": -0.4}, "Cu 3d": {"electrons_per_atom": 9.8, "centre_eV": -2.1, "lower_mark_eV": -3.7, "upper_mark_eV": -0.8}}, "states_at_the_fermi_level_per_eV_per_atom": 1.25, "mean_states_per_eV_per_atom_in_ranges_from_the_fermi_level": {"−1.5 to 0 eV": 1.73, "−0.3 to 0 eV": 1.55, "0 to 0.3 eV": 0.84, "0 to 1.5 eV": 0.4}, "shares_at_the_fermi_level_percent": {"Pd 4d": 50, "Pt 5d": 34, "Cu 3d": 8, "the rest": 7}, "states_at_the_fermi_level_per_eV_per_atom_of_its_element": {"Pd 4d": 1.26, "Pt 5d": 1.7, "Cu 3d": 0.42}}, "structure": {"cell": {"a": 7.595, "b": 7.775, "c": 3.868}, "sites": [["Pd", "8g", 0.241, 0.1237, 0.25], ["Pt", "4c", 0, 0.3755, 0.25], ["Cu", "4c", 0, 0.8702, 0.25]], "relaxed_in": "r²SCAN", "starting_structure": "a calculated one from the Alexandria database"}, "ground_state": {"method": "r²SCAN", "program": "our DFT code", "energy_above_hull_meV_per_atom": 42, "magnetic_order": "ferromagnetic", "kind_of_order_is_decided_in_this_method": false}, "notes_on_the_results": {"notes": ["Within 1.5 eV of the Fermi level the density of states, per eV and atom and averaged over about 0.1 eV, is highest (2.13) at the lower end of that range. Within 1.5 eV of the Fermi level it is lowest (0.25) at the upper end of that range.", "The remaining notes are on the crystal's structure and ground state.", "The crystal lies 42 meV per atom above another structure of this formula, one from Alexandria in space group Cmmm.", "The magnetic order is undecided, since the lowest states are too close to rank with confidence. DFT often gives a metal weak moments that the real one lacks, so this one's may not be real."]}, "run_times": {"this_property": ["Our DFT code, r²SCAN single point with density of states (8 atoms, 441 k-points, 2,448-point k-mesh for the density of states, spin-polarised): 53 s on 16 vCPUs (Intel Xeon)."]}}